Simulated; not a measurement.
{"formula": "SmB3O6", "space_group": "C2/c", "property": "band gap under pressure", "method": {"name": "r²SCAN, from cells of slightly less and more volume with the shape and atoms relaxed, at 0 K", "program": "our DFT code", "known_error": "In our tests of r²SCAN on nine mostly stiff crystals without moments, the gap's dE/d ln V was on average 1.0 eV from the measured one and its dE/dP 7 meV per GPa, though a soft crystal's error per GPa can be many times that; none of those tests used our PAW files with 4f in the core."}, "notes": ["With 4f held in the core, the band edges are those of the other electrons, and the real crystal may have a 4f level between them.", "The remaining notes are on the crystal's structure and ground state.", "A real form can lie above another if it is made at high pressure or temperature. DFT can also misrank two forms, as r²SCAN puts rutile above anatase, and hcp Co above bcc.", "Sm is calculated as trivalent, with its 4f electrons held in the core, so their moment and levels are left out. Its PAW file is pslibrary's, regenerated with an added f projector that was set by agreement with VASP.", "Sm's empty 4f level may really lie below the conduction band, and narrow the gap.", "The gap in r²SCAN is usually too narrow, unless a real 4f level lies inside it."], "caution": "Some of these results are doubtful; see the notes after them.", "values": {"gap_slope_with_pressure_meV_per_GPa": null, "gap_slope_with_log_volume_eV": null, "least_direct_gap_slope_with_log_volume_eV": -5.88, "hydrostatic_bulk_modulus_GPa": 129}, "structure": {"cell": {"a": 9.711, "b": 8.047, "c": 6.284, "beta": 126.3}, "sites": [["Sm", "4e", 0, 0.1995, 0.25], ["B", "4e", 0, 0.7796, 0.25], ["B", "8f", 0.2251, 0.4347, 0.0864], ["O", "8f", 0.1051, 0.1104, 0.7092], ["O", "8f", 0.1018, 0.3127, 0.9945], ["O", "8f", 0.2003, 0.4092, 0.503]], "relaxed_in": "r²SCAN", "starting_structure": "a measured one from the Crystallography Open Database"}, "ground_state": {"method": "r²SCAN", "program": "our DFT code", "energy_above_hull_meV_per_atom": 17, "band_gap_eV": 6.28, "magnetic_order_without_4f_moments": "none"}, "notes_on_the_results": {"notes": ["With 2% less and more volume (steps of 0.02 in ln V), and the shape and atoms relaxed, the pressure changes by +2.72 and −2.42 GPa, which is a bulk modulus of 129 GPa. Each 1% of volume changes a by 0.47%, b by 0.31% and c by 0.49%, and the angles too.", "The r²SCAN gap changes by +90 meV when squeezed and by −101 meV when stretched. Those make no single slope. The squeezed side alone gives a dE/d ln V of −4.49 eV and the stretched side −5.07, and neither counts as a result.", "The least direct gap changes by +115 meV when squeezed and by −120 meV when stretched, so its dE/d ln V is −5.88 eV and its dE/dP is 45.7 meV per GPa.", "The remaining notes are on the crystal's structure and ground state.", "The crystal lies 17 meV per atom above another structure of this formula, one from the Materials Project in space group Pnma."]}, "run_times": {"this_property": ["Our DFT code, r²SCAN relaxation in a fixed cell, 9 runs (20 atoms, 6×6×6 k-mesh): from 11 s (2 steps) to 27 s (6 steps) on 16 vCPUs (AMD EPYC), summing to 2.9 min.", "Our DFT code, r²SCAN single point with band energies, 3 runs (20 atoms, 45 k-points): from 8 s to 11 s (both of those: bands at 62 k-points) on 16 vCPUs (AMD EPYC), summing to 28 s.", "Together these used 54 vCPU-minutes."]}}